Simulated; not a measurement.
{"formula": "YB6", "space_group": "Pm-3m", "property": "the elastic constants, and the bulk, shear and Young's moduli", "method": {"name": "small strains, starting from the crystal as relaxed in r²SCAN+D4", "program": "our DFT code", "run_in": "r²SCAN+D4", "as_run": ["Our DFT code strained the relaxed crystal, in r²SCAN+D4."], "in_general": "The cell is strained slightly along each independent direction, its atoms are relaxed, and the elastic constants are read from the stresses, in the ground state's own method and magnetic order. The moduli are Hill's means for a dense polycrystal at 0 K. They say how a perfect crystal gives at first, and nothing of when it yields or breaks. Our DFT code, VASP or ABINIT gives the forces and stresses, and our own scripts fit the constants to them. Outside our DFT code they also relax the atoms, and they correct VASP's stress for its cutoff."}, "notes": ["Our DFT code strained the relaxed crystal, in r²SCAN+D4."], "caution": "Some of these results are doubtful; see the notes after them.", "values": {"bulk_modulus_in_GPa": 182, "shear_modulus_in_GPa": 88, "Young's_modulus_in_GPa": 227}, "structure": {"cell": {"a": 4.078}, "sites": [["Y", "1a", 0, 0, 0], ["B", "6f", 0.1988, 0.5, 0.5]], "relaxed_in": "r²SCAN+D4", "starting_structure": "a calculated one from the Materials Project"}, "notes_on_the_results": {"notes": ["Elastic constants in GPa (atoms relaxed under strains of about 2%): C₁₁ = 490, C₁₂ = 28.3, C₄₄ = 39.5.", "A polycrystal, by Hill's mean: bulk modulus 182 GPa, shear modulus 87.6 GPa, Young's modulus 227 GPa, Poisson's ratio 0.29. The crystal is so anisotropic that the mean is only a rough guide, since Reuss's and Voigt's bounds put the shear modulus between 59.2 and 116 GPa.", "A scan of these strained cells with the program dftd4 found no sharp step in D4."]}, "run_times": {"this_calculation": ["Our DFT code, r²SCAN+D4 relaxation in a fixed cell for the elastic constants, 3 runs (7 atoms, 17×17×17 k-mesh): from 4 s (3 steps) to 20 s (5 steps) on 16 vCPUs (AMD EPYC), summing to 43 s.", "dftd4, D4 dispersion coefficients under strain (7 atoms): 1 s on 4 vCPUs (Intel Xeon).", "Together these used 12 vCPU-minutes."]}}